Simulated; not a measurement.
{"formula": "Gd3Fe5O12", "space_group": "Ia-3d", "property": "Bader charges", "method": {"name": "r²SCAN+U (U = 2.5 eV on Fe), with Bader's analysis of the density", "program": "our DFT code", "known_error": "In our tests on over 100 crystals, our DFT code's and VASP's mean charges of an element differed by 0.01 e in the median, and by about 0.3 e at most, in perchlorates, where our DFT code's match a calculation with all the electrons."}, "notes": ["Sites are numbered by element in the order of the structure's list, and are given only where an element's atoms differ by 0.05 e or more.", "A Bader charge is not an oxidation state: in a salt it's usually smaller, and in an alloy it also counts how the atoms share the space.", "Our own script averages the atoms' charges, and gives any maximum of the density on a bond between two like atoms of a non-metal or metalloid to those atoms.", "The remaining notes are on the crystal's structure and ground state.", "In our tests on oxides, the gap in r²SCAN with a U missed measured ones by 0.5 eV on average, and was about as often too wide as too narrow.", "r²SCAN+U can choose the wrong magnetic order, or give one to a crystal that really has none."], "structure": {"cell": {"a": 12.48}, "sites": [["Gd", "24c", 0.125, 0, 0.25], ["Fe", "16a", 0, 0, 0], ["Fe", "24d", 0.375, 0, 0.25], ["O", "96h", 0.0278, 0.0556, 0.65]], "relaxed_in": "r²SCAN+U (U = 2.5 eV on Fe)", "starting_structure": "a measured one from the Crystallography Open Database"}, "values": {"mean_charges_e": {"Gd": 2.19, "Fe": 1.84, "O": -1.32}, "charges_of_unlike_sites_e": {"Fe1": 1.94, "Fe2": 1.78}, "mean_basin_volumes_Å3": {"Gd": 13.9, "Fe": 8.7, "O": 13.1}}, "ground_state": {"method": "r²SCAN+U", "program": "our DFT code", "energy_above_hull_meV_per_atom": 0, "magnetic_order": "ferrimagnetic"}, "run_times": {"this_property": ["Our DFT code, r²SCAN+U single point with Bader charges (80 atoms, 4×4×4 k-mesh, spin-polarised): 6.0 min on 16 vCPUs (Intel Xeon)."]}}